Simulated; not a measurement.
{"formula": "Dy2GeO5", "space_group": "C2/c", "property": "elastic stiffness", "method": {"name": "r²SCAN, from the stresses under strains of about 1% with the atoms relaxed, at 0 K", "program": "our DFT code", "known_error": "In our tests of r²SCAN on semiconductors and insulators without moments, the bulk modulus was typically 6% from the measured one (167 crystals), and the shear modulus 4%, mostly too high (57)."}, "notes": ["The constants are the independent ones, in Voigt's notation, with x along a and y in the plane of a and b.", "The first three moduli are a polycrystal's, as Hill's means of Reuss's and Voigt's bounds, and they give the sound speeds and the Debye temperature. The hydrostatic bulk modulus is a single crystal's, in the limit of zero pressure. The minimum conductivity is Cahill's estimate of what vibrations alone would carry in the same solid fully disordered, at high temperature, and isn't the crystal's.", "An elastically stable crystal can still have unstable vibrations.", "With 4f held in the core, any softening from those electrons' order or their response to a strain is left out. In our tests on 19 such crystals of trivalent lanthanides, eight of them elements, the bulk modulus was typically 4% from the measured one.", "The remaining notes are on the crystal's structure and ground state.", "Dy is calculated as trivalent, with its 4f electrons held in the core, so their moment and levels are left out. Its PAW file is pslibrary's, regenerated with an added f projector that was set by agreement with VASP.", "The gap in r²SCAN is usually too narrow, but the 4f levels that are left out, above all Pr's and Tb's, can really lie inside a wide gap, and make the real one narrower still."], "values": {"bulk_modulus_GPa": 77.1, "shear_modulus_GPa": 54.6, "young_modulus_GPa": 132, "poisson_ratio": 0.21, "elastically_stable": true, "elastic_constants_GPa": {"C11": 204, "C12": 56.2, "C13": 65.1, "C22": 149, "C23": -3.6, "C33": 153, "C44": 48.9, "C55": 72.5, "C66": 44.7, "C15": -11.7, "C25": -3.7, "C35": 22.0, "C46": 16.0}, "density_g_per_cm3": 7.09, "hydrostatic_bulk_modulus_GPa": 71.8, "bulk_modulus_bounds_GPa": [71.8, 82.3], "shear_modulus_bounds_GPa": [50.0, 59.1], "universal_anisotropy_index": 1.0, "bulk_over_shear_modulus": 1.41, "young_moduli_along_x_y_z_GPa": [148, 130, 119], "linear_compressibilities_along_x_y_z_per_TPa": [0.96, 6.45, 6.51], "longitudinal_sound_speed_km_per_s": 4.6, "transverse_sound_speed_km_per_s": 2.77, "mean_sound_speed_km_per_s": 3.07, "debye_temperature_K": 379, "minimum_lattice_thermal_conductivity_W_per_m_K": 0.97}, "structure": {"cell": {"a": 14.886, "b": 6.802, "c": 10.418, "beta": 121.99}, "sites": [["Dy", "8f", 0.0347, 0.2422, 0.4628], ["Dy", "8f", 0.1367, 0.1324, 0.8354], ["Ge", "8f", 0.1848, 0.405, 0.3101], ["O", "8f", 0.0177, 0.0983, 0.8987], ["O", "8f", 0.0831, 0.5015, 0.1376], ["O", "8f", 0.1155, 0.2001, 0.32], ["O", "8f", 0.1965, 0.1537, 0.6742], ["O", "8f", 0.2042, 0.4292, 0.9505]], "relaxed_in": "r²SCAN", "starting_structure": "a calculated one from the Materials Project"}, "ground_state": {"method": "r²SCAN", "program": "our DFT code", "energy_above_hull_meV_per_atom": 2, "magnetic_order_without_4f_moments": "none"}, "run_times": {"this_property": ["Our DFT code, r²SCAN relaxation in a fixed cell for the elastic constants, 9 runs (32 atoms, 45 k-points): from 16 s (1 step) to 47 s (6 steps) on 16 vCPUs (AMD EPYC), summing to 4.5 min."]}}